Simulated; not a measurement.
{"formula": "PbCd2MnCl8", "space_group": "P2/m", "property": "magnetic ground state among collinear orders", "method": {"name": "r²SCAN+U+rVV10 (U = 1.7 eV on Mn)", "program": "dft", "known_error": "On oxides and halides with a U in our tests, it told rightly whether a magnet has a net moment or is an antiferromagnet in 158 of 184, missed measured ordered moments by 0.3 μB on average, and gave an order to 10 of 11 that really have none. Its competing phases and elements may have used any of our builds. Put on one zero, their energies agreed within 0.13 meV per atom in nine of ten, but about one magnetic run in fifty ended in another state."}, "notes": ["The moments are spins alone, and a site's is that within a sphere whose radius is about 0.4 of its atom's shortest bond.", "The values with spin–orbit coupling rest on a further run, with no atom moved and the spins started along c. All the others leave it out.", "In our tests on five chlorides and bromides, the gap in r²SCAN with a U was up to 1.5 eV too narrow."], "caution": "Some of these results are doubtful; see the notes after them.", "values": {"magnetic_order": "antiferromagnetic", "kind_of_order_is_decided_in_this_method": true, "net_moment_μB_per_formula_unit": 0.0, "site_moments_μB": {"Mn": [4.49, -4.49]}, "with_spin_orbit": {"sizes_of_spin_moments_μB": {"Mn": 4.49}}, "without_it_on_the_same_k_points": {"sizes_of_spin_moments_μB": {"Mn": 4.49}}, "list_of_orders": [{"order": "the ground state's order (spins opposed in all of the Mn–Mn pairs at 6.02 Å, none at 6.35 Å and all at 7.99 Å)", "energy_meV_per_magnetic_atom": -1.1}, {"order": "spins opposed in all of the Mn–Mn pairs at 6.02 Å, none at 6.35 Å and none at 7.99 Å", "energy_meV_per_magnetic_atom": -1.1}, {"order": "spins opposed in none of the Mn–Mn pairs at 6.02 Å, all at 6.35 Å and all at 7.99 Å", "energy_meV_per_magnetic_atom": -1.0}, {"order": "spins opposed in none of the Mn–Mn pairs at 6.02 Å, all at 6.35 Å and none at 7.99 Å", "energy_meV_per_magnetic_atom": -0.9}, {"order": "parallel spins", "energy_meV_per_magnetic_atom": 0}]}, "structure": {"cell": {"a": 6.02, "b": 7.99, "c": 6.346, "beta": 90.67}, "sites": [["Pb", "1a", 0, 0, 0], ["Cd", "2l", 0.5, 0.2611, 0.5], ["Mn", "1b", 0, 0.5, 0], ["Cl", "2m", 0.2703, 0, 0.6345], ["Cl", "2n", 0.2535, 0.5, 0.6646], ["Cl", "4o", 0.2465, 0.2778, 0.1591]], "relaxed_in": "r²SCAN+U+rVV10 (U = 1.7 eV on Mn)", "starting_structure": "a calculated one from the Alexandria database"}, "ground_state": {"method": "r²SCAN+U+rVV10", "program": "dft", "energy_above_hull_meV_per_atom": 44}, "notes_on_the_results": {"notes": ["By their coarse meshes of k-points, the list's energies can be several meV off.", "Spins are opposed in all of the Mn–Mn pairs at 6.02 Å and in none at 6.35 Å. The spins form alternating (110) layers, 4.8 Å apart. With its spins parallel, the net moment is 5.00 μB per formula unit, which counts the spin outside the spheres too.", "This is the lowest state found from eight collinear starts. The list's distances and energies, per Mn, are from rougher runs with fewer k-points, on the structure relaxed from parallel spins. With the full k-points, and relaxed only where that promised a gain, this state lies 1.1 meV per Mn below parallel spins. Relaxing this order promised next to no gain, so its structure is the one to which the parallel start relaxed. The list leaves out further states, from −0.8 up."]}}